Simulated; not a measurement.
{"title": "The residual resistivity of RuAl (CsCl type) with Ru on sites of Al, 11.8 for each 100 of all its sites, which is 24% of its Al sites", "composition, at.%": {"Ru": 61.8, "Al": 38.2}, "the perfect crystal": "RuAl (CsCl type), Pm-3m (221)", "series": ["The residual resistivity of RuAl (CsCl type) with Ru on sites of Al", "The residual resistivity of RuAl (CsCl type) with defects, about 12 for each 100 of all the crystal's sites", "The residual resistivity of aluminides with the other element on sites of Al, about 12 for each 100 of all the crystal's sites"], "method": "The Kubo–Greenwood formula, summed by our own script on the levels and velocities of plane-wave PAW DFT in VASP 6.6.1, in PBEsol, r²SCAN and LDA, all on structures that PBEsol relaxed at 400 eV on 2×2×2 k-points. Each method has one self-consistent run on each cell, on 8 other inequivalent k-points, at 400 eV, with a Gaussian smearing of 0.1 eV and the PBE PAW datasets Al and Ru. The moments are collinear and began parallel, but were free to turn over, and no other magnetic order was tried. Each spin's resistivity is fitted alone, and the two are combined in parallel, as if no spin flipped. PBEsol comes first, since r²SCAN tends to overestimate metals' moments. Since weak moments are easily lost, each run's charge first settled without spin, and moments of 1.2 μB on each Ru then had 20 steps of plain mixing, before Pulay's. The last relaxations began in the same way. The perfect crystal was run without spin. A periodic cell conducts perfectly by itself, so each one's conductivity, as a mean over directions, was summed with an added scattering rate η of 0.1 to 0.5 eV (a Lorentzian's half width), and fitted to 1/(ρ + aη) + cη. The result is the cells' mean ρ, and the extrapolation is our own. The atoms are at rest, so it leaves out phonons, as well as grain boundaries, surfaces, spin–orbit coupling and localisation beyond the cell.", "structures found by": "Three supercells of different shapes each had 106 Ru and 106 Al sites. In each, 25 random Al atoms were replaced by Ru. Each cell was shaken and relaxed on the learned potential PET-MAD, and PBEsol then relaxed its atoms and its cell. PBEsol relaxed it again with spin, both from there and from the unrelaxed sites, and the lower end was kept. The disorder is frozen in, and wasn't annealed. We didn't calculate whether the crystal would hold so much, or would hold it in this form, so a real film may instead have other defects, clusters or a second phase.", "our tests": "We compared about 680 of our results with about 3 defects for each 100 sites, in PBEsol, with the dilute limit by another method and program, which they needn't match exactly. In hosts with ample carriers, about 530 defects with no spin gave a median of 0.99 times that limit, with four fifths between 0.78 and 1.22 times, and all between 0.3 and 2.5. Another 70 weak scatterers, whose limit is under 5 µΩ·cm, gave 0.8 to 2.3 times, and 34 that were run with spin 0.2 to 1.9. In semimetals and other hosts with few carriers, 46 gave 0.1 to 3.3 times. That leaves out the cases that we call unresolved and ten whose guests lay in another place, and no larger amount was compared. The functionals share these errors, so their spread is no bound on them.", "lab check": "This method narrowly passed its lab check on crystals. r²SCAN (or PBEsol, for three with moments) was off by a factor of 1.32 on average, where our limit for passing is 1.35, against the measured residual resistivities of 21 crystals with 2 to 26% of vacancies or solutes. It gave 0.6 to 1.3 times the measured value, but 3.5 times for one nitride whose perfect crystal is unstable. It put in the right order all ten pairs that differ only in amount, and whose measured values differ by over 20%. None had interstitials or exchanged atoms, and none was of NiAl, TiN, Ru, Mo, Rh or Ir.", "doubts": ["Its moments began parallel, and its electrons' spins never flip. Unaligned moments or spin–orbit coupling could raise the value. r²SCAN tends to overestimate metals' moments."], "results": {"PBEsol": {"the residual resistivity, in µΩ·cm": 133, "the same from each cell alone, µΩ·cm": [131, 124, 143], "the same from η of 0.2 to 0.6 eV, µΩ·cm": 134, "the same for each spin alone, along the starting moments and against them, as a mean over the cells with spin, µΩ·cm": [270, 260], "the same for the perfect crystal, which should give zero, µΩ·cm": 0.2, "states at the Fermi level, per eV and atom": 0.66, "the perfect crystal's states there": 0.81, "mean and largest size of an atom's moment, μB": [0.07, 1.33], "each cell's net moment and the sum of its atoms' moments' sizes, μB": [[16.7, 17.4], [7.1, 10.4], [12.9, 16.4]]}, "r²SCAN": {"the residual resistivity, in µΩ·cm": 140, "the same from each cell alone, µΩ·cm": [136, 133, 151], "the same from η of 0.2 to 0.6 eV, µΩ·cm": 142, "the same for each spin alone, along the starting moments and against them, as a mean over the cells with spin, µΩ·cm": [300, 260], "the same for the perfect crystal, which should give zero, µΩ·cm": 0.2, "states at the Fermi level, per eV and atom": 0.52, "the perfect crystal's states there": 0.78, "mean and largest size of an atom's moment, μB": [0.14, 1.57], "each cell's net moment and the sum of its atoms' moments' sizes, μB": [[28.3, 33.0], [25.1, 27.5], [25.2, 30.4]]}, "LDA": {"the residual resistivity, in µΩ·cm": 131, "the same from each cell alone, µΩ·cm": [128, 124, 140], "the same from η of 0.2 to 0.6 eV, µΩ·cm": 132, "the same for each spin alone, along the starting moments and against them, as a mean over the cells with spin, µΩ·cm": [260, 260], "the same for the perfect crystal, which should give zero, µΩ·cm": 0.2, "states at the Fermi level, per eV and atom": 0.73, "the perfect crystal's states there": 0.81, "mean and largest size of an atom's moment, μB": [0.05, 1.16], "each cell's net moment and the sum of its atoms' moments' sizes, μB": [[6.0, 7.0], [10.6, 11.4]]}}, "the methods' range, as % of their mean": 7, "the resistivity over the number of defects for each 100 of all the sites, µΩ·cm": {"PBEsol": 11, "r²SCAN": 12, "LDA": 11}, "the relaxed cells, in PBEsol": {"density, g/cm³": 9.07, "the perfect crystal's density, g/cm³": 8.06, "swelling over the perfect crystal with as many sites, % by volume (unsure by 0.5 points or more)": 1.0, "the largest principal strain of any cell against the perfect crystal, at equal volumes, % (unsure by up to 2 points)": 0.4, "rms move of the atoms from their sites, Å": 0.11, "shortest and typical distance from an atom of the first element to the nearest of the second, Å": {"Al–Al": [2.81, 2.91], "Al–Ru": [2.46, 2.55], "Ru–Ru": [2.47, 2.57]}}, "the first cell": {"vectors, Å": [[-0.002, -11.913, 5.969], [2.994, -5.958, -11.941], [14.995, 2.983, 2.989]], "atoms, Å": [["Al", 4.53, -10.44, -7.52], ["Al", 4.51, -16.37, -4.47], ["Al", 4.52, -13.41, -4.47], ["Al", 4.49, -10.41, -1.48], ["Al", 4.51, -10.44, 1.48], ["Al", 4.47, -10.43, 4.45], ["Al", 4.55, -7.47, -4.47], ["Al", 4.43, -7.54, -1.39], ["Al", 4.46, -7.46, 1.45], ["Al", 4.47, -7.47, 4.47], ["Al", 4.49, -4.37, -7.55], ["Al", 4.52, -4.52, 1.46], ["Al", 7.49, -10.43, -7.48], ["Al", 4.53, -13.43, 1.48], ["Al", 4.5, -1.48, 1.47], ["Al", 7.49, -16.36, -4.52], ["Al", 7.46, -13.4, -4.48], ["Al", 7.52, -13.41, -1.49], ["Al", 7.51, -10.39, -4.48], ["Al", 7.48, -10.36, -1.5], ["Al", 7.5, -10.41, 1.52], ["Al", 7.53, -7.46, -7.52], ["Al", 7.58, -7.5, -1.37], ["Al", 7.49, -7.45, 1.51], ["Al", 7.49, -7.43, 4.48], ["Al", 7.47, -4.45, -7.51], ["Al", 7.52, -4.49, -1.4], ["Al", 7.5, -4.5, 1.51], ["Al", 7.58, -1.41, -1.38], ["Al", 10.48, -7.48, -7.51], ["Al", 7.49, -10.41, 7.43], ["Al", 10.5, -13.39, -1.52], ["Al", 10.48, -10.43, -4.47], ["Al", 10.55, -10.41, 1.52], ["Al", 10.56, -10.34, 4.47], ["Al", 10.47, -7.45, -4.49], ["Al", 10.5, -7.46, -1.44], ["Al", 10.51, -7.45, 1.51], ["Al", 10.51, -7.45, 4.47], ["Al", 13.51, -13.46, -4.5], ["Al", 10.51, -4.46, -7.53], ["Al", 10.5, -4.47, -4.46], ["Al", 10.55, -4.47, -1.44], ["Al", 10.48, -4.48, 1.5], ["Al", 10.46, -4.52, 4.48], ["Al", 10.51, -1.52, -1.49], ["Al", 10.5, -1.5, 1.48], ["Al", 13.39, -7.45, -7.44], ["Al", 10.48, 1.58, 1.45], ["Al", 13.46, -13.45, -1.42], ["Al", 13.47, -10.47, -1.43], ["Al", 13.47, -10.42, 1.48], ["Al", 13.49, -10.39, 4.51], ["Al", 13.44, -7.37, -4.57], ["Al", 13.41, -7.33, -1.39], ["Al", 13.51, -7.4, 1.53], ["Al", 13.53, -7.45, 4.48], ["Al", 13.52, -7.48, 7.48], ["Al", 13.42, -4.42, -7.39], ["Al", 13.37, -4.53, -4.55], ["Al", 13.4, -4.51, -1.4], ["Al", 13.48, -4.48, 1.52], ["Al", 13.52, -4.49, 4.47], ["Al", 13.42, -1.46, -4.52], ["Al", 13.45, -1.47, -1.45], ["Al", 16.5, -4.46, -7.45], ["Al", 16.49, -13.44, -1.46], ["Al", 16.48, -10.46, 1.51], ["Al", 1.45, -13.34, 1.42], ["Al", 16.53, -7.37, -1.46], ["Al", 1.49, -10.43, -1.5], ["Al", 1.45, -10.42, 1.49], ["Al", 1.5, -10.44, 4.46], ["Al", 16.51, -4.45, -4.45], ["Al", 1.51, -7.47, -1.49], ["Al", 1.51, -7.49, 1.52], ["Al", 4.52, -13.41, -7.48], ["Al", 1.51, -4.52, -1.54], ["Al", 1.54, -4.57, 1.55], ["Al", 1.53, -1.41, -1.54], ["Al", 4.54, -7.37, -10.4], ["Ru", 17.91, -8.93, -5.97], ["Ru", 3.01, -5.98, -11.91], ["Ru", 2.96, -14.86, -5.97], ["Ru", 2.93, -14.87, -3.01], ["Ru", 4.48, -13.38, -1.5], ["Ru", 3.07, -11.86, -5.97], ["Ru", 4.57, -10.39, -4.43], ["Ru", 2.98, -11.93, -3.03], ["Ru", 3.01, -11.94, -0.02], ["Ru", 3.02, -11.95, 2.93], ["Ru", 2.94, -9.01, -8.97], ["Ru", 4.5, -7.52, -7.59], ["Ru", 3.03, -8.95, -6.0], ["Ru", 2.99, -8.89, -3.03], ["Ru", 2.97, -8.99, 0.0], ["Ru", 3.0, -8.98, 2.96], ["Ru", 2.99, -5.93, -8.92], ["Ru", 3.24, -5.91, -5.95], ["Ru", 4.74, -4.46, -4.25], ["Ru", 3.04, -5.97, -3.03], ["Ru", 4.51, -4.29, -1.64], ["Ru", 3.0, -5.92, -0.07], ["Ru", 3.02, -5.98, 2.97], ["Ru", 3.05, -3.07, -5.89], ["Ru", 2.85, -3.03, -3.13], ["Ru", 4.39, -1.72, -1.63], ["Ru", 2.98, -3.0, 0.01], ["Ru", 3.04, -0.03, -0.03], ["Ru", 5.98, -14.9, -5.97], ["Ru", 6.01, -14.86, -2.98], ["Ru", 6.0, -11.88, -5.96], ["Ru", 6.01, -11.89, -2.95], ["Ru", 6.06, -11.96, 0.01], ["Ru", 6.03, -11.99, 2.99], ["Ru", 7.44, -10.38, 4.47], ["Ru", 6.02, -8.95, -9.0], ["Ru", 6.01, -8.9, -5.99], ["Ru", 7.42, -7.24, -4.51], ["Ru", 6.03, -8.88, -2.97], ["Ru", 6.01, -8.96, 0.03], ["Ru", 5.98, -8.94, 2.99], ["Ru", 5.98, -8.92, 5.97], ["Ru", 10.48, -13.39, -4.45], ["Ru", 6.01, -5.93, -8.96], ["Ru", 5.94, -5.93, -6.1], ["Ru", 7.35, -4.68, -4.42], ["Ru", 5.99, -6.09, -2.76], ["Ru", 5.96, -5.94, -0.04], ["Ru", 5.98, -5.98, 2.98], ["Ru", 7.48, -4.49, 4.48], ["Ru", 6.04, -2.99, -5.93], ["Ru", 7.76, -13.34, 1.47], ["Ru", 6.25, -2.84, -2.97], ["Ru", 6.0, -2.96, -0.02], ["Ru", 7.53, -1.44, 1.5], ["Ru", 6.0, -3.0, 2.93], ["Ru", 5.96, -0.02, -0.03], ["Ru", 8.98, -14.88, -2.99], ["Ru", 8.98, -11.92, -5.96], ["Ru", 8.98, -11.89, -2.97], ["Ru", 10.57, -10.35, -1.55], ["Ru", 9.02, -11.84, -0.07], ["Ru", 9.03, -11.86, 3.05], ["Ru", 8.96, -8.91, -5.97], ["Ru", 8.98, -8.89, -3.0], ["Ru", 9.04, -8.98, 0.04], ["Ru", 9.0, -8.94, 3.0], ["Ru", 8.98, -8.91, 5.95], ["Ru", 8.99, -5.94, -8.98], ["Ru", 8.97, -5.93, -6.01], ["Ru", 8.99, -5.95, -2.94], ["Ru", 9.01, -5.97, 0.04], ["Ru", 8.99, -5.97, 3.01], ["Ru", 8.96, -3.07, -5.98], ["Ru", 10.32, -1.5, -4.47], ["Ru", 8.97, -3.05, -2.95], ["Ru", 9.01, -2.97, 0.02], ["Ru", 9.0, -2.99, 2.98], ["Ru", 9.06, 0.06, -0.01], ["Ru", 11.99, -14.87, -3.0], ["Ru", 12.04, -11.91, -5.91], ["Ru", 13.71, -10.31, -4.44], ["Ru", 12.06, -11.91, -3.02], ["Ru", 11.94, -11.92, 0.0], ["Ru", 11.97, -11.93, 2.99], ["Ru", 12.01, -8.98, -5.95], ["Ru", 12.05, -8.92, -3.01], ["Ru", 12.01, -8.93, 0.01], ["Ru", 12.02, -8.91, 2.99], ["Ru", 12.04, -8.94, 6.0], ["Ru", 12.02, -5.94, -8.99], ["Ru", 11.91, -5.97, -6.02], ["Ru", 11.95, -5.98, -2.98], ["Ru", 11.97, -5.95, 0.07], ["Ru", 11.99, -5.93, 3.03], ["Ru", 12.01, -5.94, 6.01], ["Ru", 16.34, -10.31, -4.34], ["Ru", 11.9, -2.96, -5.96], ["Ru", 11.97, -2.97, -2.98], ["Ru", 12.03, -2.93, 0.07], ["Ru", 13.49, -1.31, 1.65], ["Ru", 11.97, -2.95, 3.01], ["Ru", 13.51, -1.35, 4.21], ["Ru", 11.98, 0.02, 0.03], ["Ru", 13.55, 1.29, 1.59], ["Ru", 11.84, 0.07, 3.03], ["Ru", 15.0, -14.92, -2.96], ["Ru", 14.95, -12.01, -2.96], ["Ru", 16.39, -10.35, -1.66], ["Ru", 15.02, -11.93, 0.01], ["Ru", 14.94, -11.94, 3.0], ["Ru", 15.01, -8.91, -6.11], ["Ru", 16.35, -7.61, -4.42], ["Ru", 14.83, -8.77, -2.85], ["Ru", 15.0, -8.92, -0.04], ["Ru", 14.99, -8.95, 2.95], ["Ru", 14.98, -8.96, 6.0], ["Ru", 15.01, -5.99, -6.0], ["Ru", 14.97, -5.94, -3.0], ["Ru", 16.45, -4.3, -1.6], ["Ru", 15.02, -5.9, -0.02], ["Ru", 15.0, -5.94, 2.99], ["Ru", 14.94, -5.92, 6.05], ["Ru", 14.98, -3.0, -5.91], ["Ru", 16.44, -1.6, -4.28], ["Ru", 14.76, -3.07, -3.03], ["Ru", 1.42, -4.71, -4.7], ["Ru", 14.97, -2.95, 0.03], ["Ru", 15.01, -2.97, 2.98], ["Ru", 15.05, -0.05, -0.04], ["Ru", 15.2, 0.04, 3.04]]}, "run_times": ["relaxations with the learned potential PET-MAD, and not DFT, 4 runs (212 atoms): 30 to 44 s each on 4 vCPUs (AMD EPYC).", "PBEsol relaxation, in VASP, 12 runs (212 atoms): 563 to 17,088 s each on 32 vCPUs (AMD EPYC, Intel Xeon).", "r²SCAN single point with optical matrix elements, in VASP, 6 runs (212 atoms): 1,900 to 16,182 s each on 32 vCPUs (AMD EPYC).", "PBEsol single point with optical matrix elements, in VASP, 6 runs (212 atoms): 965 to 7,254 s each on 32 vCPUs (AMD EPYC, Intel Xeon).", "LDA single point with optical matrix elements, in VASP, 6 runs (212 atoms): 1,950 to 7,227 s each on 32 vCPUs (AMD EPYC, Intel Xeon)."]}